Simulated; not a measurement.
{"material": "LaPt2B2C", "space_group": "I4/mmm (139)", "method": "Plane-wave PAW DFT in our DFT code, on a perfect, fully ordered crystal, which may really be disordered, or stable only at another pressure or temperature. The main method, r²SCAN, relaxed it at 0 K within its space group, and searched its primitive cell for a lower electronic or magnetic state. Its Fermi surface is in r²SCAN, PBEsol, LAK (the meta-GGA of Lebeda, Aschebrock and Kümmel), HSE06 and r²SCAN with spin–orbit coupling, all from that structure and any moments, with no further search. Spin–orbit coupling is left out unless it's named. The interpolated bands were cut into sheets at a row of energies, for a thermal mean at 295 K, and Chambers's formula was summed over the electrons' semiclassical orbits on them, without magnetic breakdown. Except in any section on phonons, the scattering isn't calculated. Every state is assumed to have either the same mean free path λ or the same relaxation time, whose size then cancels from the weak-field Hall coefficient. In r²SCAN, PBEsol, LAK, HSE06 and r²SCAN with spin–orbit coupling the sheets are the program's coarser ones, since the run with the usual ones failed. The Hall tensors for assumed scattering in r²SCAN, PBEsol, LAK, HSE06 and r²SCAN with spin–orbit coupling, at 295 K, and any bands' parts of them, come instead from further runs, in which our own code summed the weak-field limit of Chambers's formula over the sheets' triangles, with no orbits. Those sheets were cut at the usual accuracy, though in r²SCAN, PBEsol, LAK, HSE06 and r²SCAN with spin–orbit coupling without the program's optional refinement.", "definitions": "The Hall tensor R is that of E = (R B) × J, and is negative for electrons. Its mean is a third of its trace. The Hall density is 1/|eR|, from that mean, and counts the carriers only for a single round pocket. ρλ is the resistivity times an equal path, and its mean is that of the mean conductivity. The Hall mobility is the size of the mean R over the mean resistivity, so in an anisotropic metal it mixes directions. It's left out where the anisotropy is extreme, or puts it above the mobility for every choice of axes. The ballistic conductance is per area of the named plane. x lies along a, y in the plane of a and b, and z at right angles to both.", "tests": "Our tests, as shares of a Hall tensor's largest component (or of 0.5e-10 m³/C, if that is more), for assumed scattering: in the main method, finer meshes and sheets moved about 4,000 metals' tensors at 0 K by a median 0.3%, about one in 100 by over 10%, and the worst by 56%. Our own sum over the triangles stands in for the orbits where the usual sheets failed, where ρλ differs over tenfold between directions, or where the tensors at 0 and 295 K lie very far apart. In PBEsol, VASP with BoltzTraP2 repeated 131 cells of up to 8 atoms within a median 2.5% for equal paths and 5% for equal times, though a tenth were over about 20% off, and the worst 73%. The finer settings moved the mean transverse magnetoresistance at 100 T nm by a median 0.3% of itself and up to 20%, where it's over 0.001%. HSE06's k-mesh is twice as coarse as the others', and neither it nor the phonons' meshes were tested.", "lab_check": "Our Hall coefficients missed their lab check, which was fixed beforehand for equal paths. In 15 nonmagnetic compounds at room temperature, two of them silicides and none an aluminide, the main method's differed from the measured ones by a median 59%, with one sign wrong, and 5 of 14 elements' signs were wrong too. For equal times the compounds' differed by 57%, with no sign wrong. With the phonons' own scattering they differed by 39%, with no sign wrong, in the 14 that gave a value. Most of the measurements are of films or were read off figures, and three doubtful ones were left out. Other studies of three of our worst misses, which we looked for only afterwards, differ from those used by up to tenfold and lie nearer to ours, so these figures may overstate our errors up to twofold.", "series": ["Crystals in I4/mmm with 2 B, 1 C, 1 La and 2 X in the primitive cell: Hall coefficients"], "with_the_phonons'_scattering": "Its phonons weren't calculated, so its stability is unchecked too.", "Hall_coefficient_at_295_K_for_assumed_scattering_1e-10_m3_C": {"r²SCAN": {"equal_mean_free_paths": {"field along a": -2.0, "field along c": -3.29, "mean": -2.43}, "equal_relaxation_times": {"field along a": -0.979, "field along c": -2.45, "mean": -1.47}}, "PBEsol": {"equal_mean_free_paths": {"field along a": -2.15, "field along c": -3.47, "mean": -2.59}, "equal_relaxation_times": {"field along a": -1.25, "field along c": -2.7, "mean": -1.73}}, "LAK": {"equal_mean_free_paths": {"field along a": -1.83, "field along c": -3.07, "mean": -2.24}, "equal_relaxation_times": {"field along a": -0.764, "field along c": -2.22, "mean": -1.25}}, "HSE06": {"equal_mean_free_paths": {"field along a": -1.92, "field along c": -3.17, "mean": -2.34}, "equal_relaxation_times": {"field along a": -1.02, "field along c": -2.22, "mean": -1.42}}, "r²SCAN with spin–orbit coupling": {"equal_mean_free_paths": {"field along a": -0.361, "field along c": -2.32, "mean": -1.01}, "equal_relaxation_times": {"field along a": 0.2, "field along c": -1.56, "mean": -0.389}}}, "its_mean_for_equal_paths": {"sign": "All 5 methods with a value have it negative, though they share that assumption.", "range_across_methods_1e-10_m3_C": 1.58, "as_percent_of_their_mean_size": 74.0}, "from_that_mean": {"r²SCAN": {"sign": "as of electrons", "Hall_density_1e22_per_cm3": 2.57, "Hall_density_per_atom": 0.347, "Hall_mobility_for_each_nm_of_path_cm2_V_s": 1.88}, "PBEsol": {"sign": "as of electrons", "Hall_density_1e22_per_cm3": 2.41, "Hall_density_per_atom": 0.325, "Hall_mobility_for_each_nm_of_path_cm2_V_s": 2.04}, "LAK": {"sign": "as of electrons", "Hall_density_1e22_per_cm3": 2.78, "Hall_density_per_atom": 0.376, "Hall_mobility_for_each_nm_of_path_cm2_V_s": 1.73}, "HSE06": {"sign": "as of electrons", "Hall_density_1e22_per_cm3": 2.67, "Hall_density_per_atom": 0.36, "Hall_mobility_for_each_nm_of_path_cm2_V_s": 1.8}, "r²SCAN with spin–orbit coupling": {"sign": "as of electrons", "Hall_density_1e22_per_cm3": 6.16, "Hall_density_per_atom": 0.833, "Hall_mobility_for_each_nm_of_path_cm2_V_s": 0.678}}, "by_band_in_r²SCAN_for_equal_paths": {"about": "The bands near the Fermi level, upwards in energy, but for those with next to no part. Two that a screw axis sticks together on a face of the zone count as one.", "bands": [{"percent_of_the_conductivity": 82.2, "part_of_the_mean_Hall_coefficient_1e-10_m3_C": -0.37}, {"percent_of_the_conductivity": 16.1, "part_of_the_mean_Hall_coefficient_1e-10_m3_C": -1.68}, {"percent_of_the_conductivity": 1.7, "part_of_the_mean_Hall_coefficient_1e-10_m3_C": -0.377}]}, "magnetoresistance": {"about": "The rise of the resistivity in a field, in % and to no finer than 0.001, for equal paths. It depends only on the field times the path. A mean is over fields and currents along x, y and z. These values have no lab check.", "transverse_mean": {"r²SCAN": {"100 T nm": 1.7, "1000 T nm": 32.0}, "PBEsol": {"100 T nm": 1.7, "1000 T nm": 34.0}, "LAK": {"100 T nm": 1.6, "1000 T nm": 32.0}, "HSE06": {"100 T nm": 1.6, "1000 T nm": 32.0}, "r²SCAN with spin–orbit coupling": {"100 T nm": 0.98, "1000 T nm": 27.0}}, "longitudinal_mean": {"r²SCAN": {"100 T nm": 0.7, "1000 T nm": 20.0}, "PBEsol": {"100 T nm": 0.74, "1000 T nm": 19.0}, "LAK": {"100 T nm": 0.7, "1000 T nm": 20.0}, "HSE06": {"100 T nm": 0.66, "1000 T nm": 19.0}, "r²SCAN with spin–orbit coupling": {"100 T nm": 0.54, "1000 T nm": 21.0}}, "in_r²SCAN_at_100_T_nm": {"field along x": {"current along x": 0.73, "current along y": 1.0, "current along z": 3.4}, "field along y": {"current along x": 1.0, "current along y": 0.73, "current along z": 3.4}, "field along z": {"current along x": 0.59, "current along y": 0.59, "current along z": 0.64}}}, "Fermi_surface": {"r²SCAN": {"rho_lambda_1e-16_ohm_m2": {"along a": 14.1, "along c": 11.0, "mean": 12.9}, "mean_speed_1e5_m_s": 6.25, "ballistic_conductance_1e15_S_m2": {"(001)": 0.623, "(100)": 0.528, "(110)": 0.549, "(101)": 0.549, "(111)": 0.564}}, "PBEsol": {"rho_lambda_1e-16_ohm_m2": {"along a": 13.9, "along c": 10.8, "mean": 12.7}, "mean_speed_1e5_m_s": 5.93, "ballistic_conductance_1e15_S_m2": {"(001)": 0.637, "(100)": 0.536, "(110)": 0.557, "(101)": 0.557, "(111)": 0.572}}, "LAK": {"rho_lambda_1e-16_ohm_m2": {"along a": 14.1, "along c": 11.2, "mean": 13.0}, "mean_speed_1e5_m_s": 6.38, "ballistic_conductance_1e15_S_m2": {"(001)": 0.615, "(100)": 0.526, "(110)": 0.547, "(101)": 0.547, "(111)": 0.561}}, "HSE06": {"rho_lambda_1e-16_ohm_m2": {"along a": 14.4, "along c": 10.9, "mean": 13.0}, "mean_speed_1e5_m_s": 7.2, "ballistic_conductance_1e15_S_m2": {"(001)": 0.628, "(100)": 0.519, "(110)": 0.541, "(101)": 0.542, "(111)": 0.557}}, "r²SCAN with spin–orbit coupling": {"rho_lambda_1e-16_ohm_m2": {"along a": 14.1, "along c": 16.8, "mean": 14.9}, "mean_speed_1e5_m_s": 5.76, "ballistic_conductance_1e15_S_m2": {"(001)": 0.46, "(100)": 0.503, "(110)": 0.531, "(101)": 0.5, "(111)": 0.528}}}, "at_0_K": {"Hall_coefficient_1e-10_m3_C": {"r²SCAN": {"equal_mean_free_paths": {"field along a": -1.98, "field along c": -3.3, "mean": -2.42}, "equal_relaxation_times": {"field along a": -0.928, "field along c": -2.45, "mean": -1.44}}}, "largest_change_of_a_component_with_finer_meshes_and_sheets_in_r²SCAN": {"equal_mean_free_paths": {"1e-10_m3_C": 0.007, "percent_of_the_largest_component": 0.2}, "equal_relaxation_times": {"1e-10_m3_C": 0.003, "percent_of_the_largest_component": 0.1}}}, "copper_calculated_likewise": {"Hall_coefficient_at_295_K_1e-10_m3_C": {"with_the_phonons'_scattering": {"r²SCAN": -0.399, "PBEsol": -0.389, "RPBE": -0.477}, "equal_mean_free_paths": {"r²SCAN": -0.357, "PBEsol": -0.358, "LAK": -0.35, "HSE06": -0.375}, "equal_relaxation_times": {"r²SCAN": -0.452, "PBEsol": -0.453, "LAK": -0.444, "HSE06": -0.472}}, "transverse_magnetoresistance_at_100_T_nm_percent": {"r²SCAN": 0.027, "PBEsol": 0.027, "LAK": 0.027, "HSE06": 0.028}}, "structure_in_r²SCAN": {"conventional_cell": {"lengths_A": [3.8827, 3.8827, 10.755], "angles_deg": [90.0, 90.0, 90.0]}, "primitive_vectors_A": [[-1.9414, 1.9414, 5.3775], [1.9414, -1.9414, 5.3775], [1.9414, 1.9414, -5.3775]], "fractional_sites": [["La", 0.0, 0.0, 0.0], ["Pt", 0.75, 0.25, 0.5], ["Pt", 0.25, 0.75, 0.5], ["B", 0.362, 0.362, 0.0], ["B", 0.638, 0.638, 0.0], ["C", 0.5, 0.5, 0.0]]}, "run_times": ["r²SCAN relaxation of the crystal, with a search for lower electronic states, in our DFT code (6 atoms): 448 s on 32 vCPUs (AMD EPYC).", "r²SCAN Fermi sheets at 295 K, with their orbits in a magnetic field, in our DFT code, in which at least one calculation stopped for want of memory: 42 s on 16 vCPUs (AMD EPYC).", "r²SCAN Fermi sheets at 295 K, with their orbits in a magnetic field, in our DFT code (6 atoms): 205 s on 16 vCPUs (Intel Xeon).", "r²SCAN Fermi sheets at 0 K, with their orbits in a magnetic field, in our DFT code, 2 runs (6 atoms): 46 to 111 s each on 16 vCPUs (AMD EPYC).", "PBEsol Fermi sheets at 295 K, with their orbits in a magnetic field, in our DFT code, in which at least one calculation stopped for want of memory: 66 s on 16 vCPUs (AMD EPYC).", "PBEsol Fermi sheets at 295 K, with their orbits in a magnetic field, in our DFT code (6 atoms): 54 s on 16 vCPUs (AMD EPYC).", "LAK Fermi sheets at 295 K, with their orbits in a magnetic field, in our DFT code, in which at least one calculation stopped for want of memory: 93 s on 16 vCPUs (AMD EPYC).", "LAK Fermi sheets at 295 K, with their orbits in a magnetic field, in our DFT code (6 atoms): 143 s on 16 vCPUs (Intel Xeon).", "HSE06 Fermi sheets at 295 K, with their orbits in a magnetic field, in our DFT code, in which at least one calculation stopped for want of memory: 267 s on 16 vCPUs (Intel Xeon).", "HSE06 Fermi sheets at 295 K, with their orbits in a magnetic field, in our DFT code (6 atoms): 221 s on 16 vCPUs (Intel Xeon).", "r²SCAN with spin–orbit coupling Fermi sheets at 295 K, with their orbits in a magnetic field, in our DFT code, in which at least one calculation stopped for want of memory: 268 s on 16 vCPUs (Intel Xeon).", "r²SCAN with spin–orbit coupling Fermi sheets at 295 K, with their orbits in a magnetic field, in our DFT code (6 atoms): 296 s on 16 vCPUs (Intel Xeon).", "r²SCAN Fermi sheets at 295 K, for the sum over their triangles, in our DFT code (6 atoms): 72 s on 16 vCPUs (Intel Xeon).", "PBEsol Fermi sheets at 295 K, for the sum over their triangles, in our DFT code (6 atoms): 140 s on 16 vCPUs (Intel Xeon).", "LAK Fermi sheets at 295 K, for the sum over their triangles, in our DFT code (6 atoms): 70 s on 16 vCPUs (AMD EPYC).", "HSE06 Fermi sheets at 295 K, for the sum over their triangles, in our DFT code (6 atoms): 65 s on 16 vCPUs (AMD EPYC).", "r²SCAN with spin–orbit coupling Fermi sheets at 295 K, for the sum over their triangles, in our DFT code (6 atoms): 87 s on 16 vCPUs (AMD EPYC)."]}